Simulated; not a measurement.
{"formula": "Y2Ir5P2", "space_group": "P4/mmm", "property": "plasma frequency and Fermi velocity", "method": {"name": "r²SCAN", "program": "The DFT code and BoltzTraP2 26.3.1", "known_error": "In our tests on 28 metals, its plasma frequencies missed the measured ones by 13% in the median and were mostly too high, most of all in the magnets Fe and FeSn, at 1.7 and 2.6 times the measured."}, "notes": ["BoltzTraP2 interpolated the bands from 355 irreducible k-points. The sums over the Fermi surface are at 300 K, without spin–orbit coupling. The plasma frequency is Drude's, unscreened. All electrons are taken to have one mean free path λ, which isn't calculated. Correlations that make electrons heavier are left out."], "values": {"plasma_frequency_eV": 3.2, "rms_fermi_velocity_1e5_m_per_s": 4.65, "resistivity_times_mean_free_path_1e-16_ohm_m2": 24.0, "lowest_plasma_frequency_eV": 2.78, "highest_plasma_frequency_eV": 3.39, "resistivity_times_mean_free_path_along_best_axis_1e-16_ohm_m2": 20.7, "resistivity_times_mean_free_path_along_worst_axis_1e-16_ohm_m2": 35.3}, "structure": {"cell": {"a": 4.081, "c": 8.71}, "sites": [["Y", "1a", 0, 0, 0], ["Y", "1b", 0, 0, 0.5], ["Ir", "1c", 0.5, 0.5, 0], ["Ir", "4i", 0, 0.5, 0.2398], ["P", "2h", 0.5, 0.5, 0.3641]], "relaxed_in": "r²SCAN", "starting_structure": "a calculated one from the Alexandria database"}, "ground_state": {"method": "r²SCAN", "program": "dft", "energy_above_hull_meV_per_atom": 11, "magnetic_order": "none"}, "notes_on_the_results": {"notes": ["The plasma frequency is 3.39 eV in the ab plane and 2.78 along c, with a root mean square of 3.20. On their own k-mesh, these sums have 0.29 states per eV and atom at the Fermi level.", "The resistivity times λ is 20.7 × 10⁻¹⁶ Ω m² in the ab plane and 35.3 along c, with a harmonic mean of 24.0."]}, "run_times": {"this_property": ["r²SCAN single point with band energies, 2 runs (9 atoms, 294 k-points): 13 s (bands at 60 k-points) and 20 s (bands at 147 k-points) on 4 vCPUs (AMD EPYC).", "r²SCAN single point with band energies, 3 runs (9 atoms, 294 k-points): from 10 s (bands at 355 k-points) to 11 s (bands at 320 k-points) on 16 vCPUs (AMD EPYC), summing to 32 s.", "BoltzTraP2, band interpolation and Boltzmann transport, 3 runs (9 atoms): from 4 s (5 bands, 60 irreducible k-points) to 7 s (6 bands, 355 irreducible k-points) on 4 vCPUs, summing to 16 s.", "Together these used 12 vCPU-minutes."]}}